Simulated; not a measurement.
{"step": "CH3CCCCH3* → CH3CC* + CH3C*", "face": "NiAl(110)", "about": "Part of a network of reactions for the thermal atomic layer deposition of NiAl on itself. The slab was cut from the crystal at rev-vdW-DF2's lattice (a = 2.881 Å), and is 6.2 Å thick, with its lowest 50% of atoms held and Al and Ni outermost. In rev-vdW-DF2 it had the lowest surface energy of 8 endings of 5 low-index faces that aren't polar, each in its smallest cell, at chemical potentials midway between those of the film's equilibria with its two neighbouring solids. In rev-vdW-DF2's tests of this slab with Cl, CO and an adatom, a finer k-mesh than the energies' moved an energy of adsorption by up to 0.02 eV (1.2%), a wider cell (where the site was the same) by 0.01 eV (1.1%), and more held layers by 0.04 eV (2.9%), where the percentages are of those energies' mean size.", "method": "Plane-wave PAW DFT in our DFT code. rev-vdW-DF2 made the structures and vibrations, from starts that learned potentials proposed, and r²SCAN+rVV10, optB88-vdW and RPBE are single points on those structures. optB88-vdW is close kin to rev-vdW-DF2, so their agreement shows little, and RPBE has no dispersion, so it binds large fragments too weakly. A star marks what is adsorbed. Each fragment is alone in its cell on a clean face, where a film that grows is crowded and rough. Energies are electronic, with no zero-point energy unless they say so. The slab is Al32Ni32, with its lowest 32 atoms held, in a cell of 0.94 nm² by 22.5 Å, with a dipole correction. Its k-mesh is 2×2 shifted for structures and 3×3 for energies, which are extrapolated from a Gaussian smearing of 0.2 eV. Each energy had a search for lower electronic states. rev-vdW-DF2's also tested for a magnet, and the other methods have spin only where it found one. Wavenumbers are with the slab held still, so by the reduced mass the stretch of a bond to one of its atoms is too low, by up to about half where that atom is much the lighter. Reactants and products are each at their lowest found, and apart, from runs that aren't among those timed here. Atoms count as bonded within 1.22 times the sum of their covalent radii plus 0.1 Å, and hollows of different stacking aren't told apart.", "search": "The learned potential PET-MAD began 18 scans and 40 guesses with the bonds half made, and refined the lowest, which it also tried at 24 other places. Another learned potential climbed from 32 copies of the lowest tops. DFT tried 2 of the lowest paths, and a lower one may exist. Moves between sites and conformers are taken to be faster than the step. One calculator jumped between all these structures, which is the likely cause of any warning on its trajectory's energy.", "known_errors": ["Against 15 barriers of small molecules on Ru, Rh, Ir and NiAl, derived from measurements (three are those of functionals that match molecular beams, one of them RPBE), the mean absolute error was 0.41 eV (46% of the mean size) in rev-vdW-DF2, 0.50 (55%) in r²SCAN+rVV10, 0.35 (39%) in optB88-vdW and 0.16 (18%) in RPBE. On average rev-vdW-DF2 put the 7 from the gas 0.56 eV (77%) too low, the 5 splittings on the surface 0.29 eV (31%) too low and the 3 recombinations 0.28 eV (22%) too high. In rev-vdW-DF2, 29 differences between them of over 0.2 eV (0.87 on average) were 58% off, and 86% had the right sign. So rev-vdW-DF2 missed our pass mark (0.2 eV and 25%, with differences under 50% off and 85% right in sign). RPBE met it. Trends between faces are barely tested. No measured case had a halogen, a precursor or a large ligand, or was on Mo or a silicide.", "A random 162 steps were searched again on PET-MAD alone, about three times as hard and from another seed. In rev-vdW-DF2 its top was over 0.1 eV lower (about 14% of a typical barrier) in 24, and that much higher in 11. Only 10 of the lower ones were converged saddles that lead to the products, and those were at most 0.5 eV lower.", "As a test of the program alone, VASP made r²SCAN+rVV10 single points on the same structures for 1099 steps of smaller fragments without spin. Its barriers differed from our DFT code's by a mean 0.004 eV (0.6% of their mean size), and by at most 0.03."], "outcome": "The top is a saddle that was converged on DFT's forces, with a negative curvature along its mode. DFT relaxations from its two sides gave the structures before and after it. Those could stop at 0.05 eV/Å, so either may be a shelf and no true minimum.", "top_above_the_reactants_eV": {"rev-vdW-DF2": 1.31, "r²SCAN+rVV10": 1.31, "optB88-vdW": 1.29, "RPBE": 1.31, "range": "0.02 eV, 2% of their mean size (0.02 eV without RPBE)"}, "reaction_energy_eV": {"rev-vdW-DF2": 0.3, "r²SCAN+rVV10": 0.24, "optB88-vdW": 0.28, "RPBE": 0.33, "range": "0.09 eV, 31% of their mean size (0.06 eV without RPBE)", "signs": "agree"}, "rates": {"about": "By transition-state theory, at kT/h over the highest in free energy of the top and the two sides, with no tunnelling, diffusion or count of equivalent paths. Where two fragments meet, a constant is per site, and is to be multiplied by both coverages. The adsorbate's atoms vibrate harmonically on a rigid slab, with imaginary modes and those under 50 cm⁻¹ raised to that, which understates the entropy of what is loosely bound.", "°C": [200, 300, 400], "forward": {"rev-vdW-DF2_zero_point_change_to_the_top_eV": -0.07, "rev-vdW-DF2_prefactor_over_the_top_at_300_°C_per_s": "1.3e+13", "log10_rate_constant_per_s": {"rev-vdW-DF2": [-0.2, 2.2, 3.9], "r²SCAN+rVV10": [-0.2, 2.2, 3.9], "optB88-vdW": [0.1, 2.4, 4.0], "RPBE": [-0.2, 2.2, 3.9], "range": [0.3, 0.2, 0.1], "range_without_RPBE": [0.3, 0.2, 0.1]}}, "backward": {"rev-vdW-DF2_zero_point_change_to_the_top_eV": 0.0, "rev-vdW-DF2_prefactor_over_the_top_at_300_°C_per_s": "3.2e+12", "log10_rate_constant_per_s": {"rev-vdW-DF2": [1.8, 3.7, 5.0], "r²SCAN+rVV10": [1.1, 3.1, 4.5], "optB88-vdW": [1.8, 3.7, 5.0], "RPBE": [2.1, 3.9, 5.2], "range": [1.0, 0.8, 0.7], "range_without_RPBE": [0.7, 0.6, 0.5]}}}, "in_rev-vdW-DF2": {"apart": {"CH3CCCCH3*": "C to 1 Al and 1 Ni (×2); C to 2 Al and 2 Ni", "CH3C*": "C to 2 Al and 2 Ni", "CH3CC*": "C to 1 Al and 2 Ni; C to 1 Al and 1 Ni"}, "along_the_path": {"before": {"eV_against_the_top_on_the_structures_mesh": -1.32, "parting_C6–C7_Å": 1.39, "bonded": "C to 1 Al and 1 Ni (×2); C to 2 Al and 2 Ni"}, "top": {"eV_against_the_top_on_the_structures_mesh": 0.0, "parting_C6–C7_Å": 2.16, "bonded": "C to 1 Al and 1 Ni; C to 1 Al and 2 Ni; C to 2 Al and 1 Ni"}, "after": {"eV_against_the_top_on_the_structures_mesh": -0.38, "parting_C6–C7_Å": 3.01, "bonded": "C to 1 Ni; C to 1 Al and 2 Ni; C to 2 Al and 2 Ni"}}, "at_the_top": {"bonds_to_the_slab_Å": {"C5–Ni(s)": [2.01], "C5–Al(s)": [2.3], "C6–Ni(s)": [1.83, 2.08], "C6–Al(s)": [2.14], "C7–Al(s)": [1.98, 2.04], "C7–Ni(s)": [2.07]}, "own_bonds_Å": {"C1–C5": 1.48, "C5–C6": 1.31, "C7–C8": 1.51}, "bader_charge_e": -2.18, "bader_charges_e": {"C1": 0.07, "C5": -0.45, "C6": -0.66, "C7": -1.28, "C8": 0.05}, "work_function_eV": {"clean": 4.89, "with_it": 4.18}, "d_band_centre_of_the_bonded_atoms_when_clean_eV": -1.53, "largest_move_of_a_slab_atom_Å": 0.3, "wavenumbers_cm-1": "226i 94 138 140 147 151 178 247 275 308 350 363 432 511 917 961 975 1004 1027 1066 1338 1348 1411 1414 1420 1431 1652 2910 2921 2961 2966 2983 2995", "structure_Å": "C1 0.00 0.00 2.94; H2 -1.00 0.16 3.39; H3 0.17 -1.09 2.89; H4 0.76 0.44 3.61; C5 0.06 0.63 1.60; C6 0.23 1.77 0.98; C7 -0.45 3.80 1.28; C8 -0.35 3.91 2.78; H9 -1.04 4.70 3.13; H10 -0.63 2.98 3.30; H11 0.66 4.20 3.11; Al(s) 1.71 0.57 0.00; Ni(s) -1.06 0.53 -0.07; Ni(s) 1.00 3.11 -0.02; Al(s) -0.07 5.37 0.05; Al(s) -1.83 3.05 0.07"}}, "run_times": ["a search for a fragment's poses with the learned potential PET-MAD (75 atoms): 413 s on 16 vCPUs (AMD EPYC).", "a search for a step's saddles with the learned potential PET-MAD (75 atoms): 250 s on 16 vCPUs (AMD EPYC).", "rev-vdW-DF2 search for a saddle and its ends in our DFT code, with the learned potential PET-MAD choosing the steps (75 atoms): 408 s on 16 vCPUs (AMD EPYC).", "rev-vdW-DF2 relaxation of a slab in our DFT code (64 atoms): 23 s on 16 vCPUs (AMD EPYC).", "rev-vdW-DF2 single point on a slab in our DFT code, with a search for lower electronic states, 3 runs (64 to 75 atoms): 11 to 211 s each on 16 vCPUs (AMD EPYC).", "r²SCAN+rVV10 single point on a slab in our DFT code, with a search for lower electronic states, 2 runs (64 to 75 atoms): 71 to 101 s each on 16 vCPUs (AMD EPYC).", "optB88-vdW single point on a slab in our DFT code, with a search for lower electronic states, 2 runs (64 to 75 atoms): 18 to 39 s each on 16 vCPUs (AMD EPYC).", "RPBE single point on a slab in our DFT code, with a search for lower electronic states, 2 runs (64 to 75 atoms): 17 to 28 s each on 16 vCPUs (AMD EPYC).", "searches for saddles and their ends with a learned potential, and not DFT (75 atoms): 23 s on one shared H100.", "rev-vdW-DF2 force constants of an adsorbate by finite differences in our DFT code, 2 runs (75 atoms): 322 to 346 s each on 16 vCPUs (AMD EPYC)."]}